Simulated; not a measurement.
{"series": "Binding of H₃SiO₄⁻, to give Sn(II) with n × silicate, at a net charge of +2 − n", "what_changes": "the number of ligands, n", "about": "These values are gathered from the members' own records, and the series may have further members that aren't given here. A pair of members is compared in the methods that have both. The methods disagree on it if two put it in opposite orders, each by more than any stated margin, and it's otherwise too close to tell if one is within that margin. Signs are counted likewise. A percentage is null where the mean size is within the margin. Agreement between methods doesn't show that they're right.", "quantities": [{"quantity": "log₁₀ K of binding, with 12 outer waters", "methods_and_checks": ["Single points in def2-TZVPD and SMD water, with any CCSD(T) in a local approximation (DLPNO) and near its basis limit, on B3LYP-D4's structures and vibrations of the lowest forms that a learned potential proposed, at 25 °C. Any CCSD(T) has ωB97M-V's outer waters. All methods share their arrangements, which scatter by about 6 kJ/mol a solute, so small differences between members may be chance. Against 553 binding constants that were measured, or follow from measured constants, ωB97M-V's values with 12 outer waters were 2.5 powers of ten off on average (50% of their mean size), with a mean error of +1.8. The other methods' average misses were: PBE0-D3(BJ) 3.3, r²SCAN-D4 2.9, CCSD(T) 2.5 (on 131). Between like-charged cases that differ only in the ion or the ligand, the 2741 changes were off by 67% of their measured mean size, and 92% of the 1754 of a power of ten or more had the right sign. Within one oxidation state, the 2708 changes were off by 67% of their measured mean size, and 92% of the 1736 of a power of ten or more had the right sign. The check of ωB97M-V, whose marks were 2 powers of ten, 50% and 85%, was missed."], "members": [{"member": "n = 1", "note": "[Sn(H₂O)₅]²⁺ + H₃SiO₄⁻ ⇌ [Sn(H₃SiO₄)(H₂O)₃]⁺ + 2 H₂O.", "ωB97M-V": 8.5, "PBE0-D3(BJ)": 8.6, "r²SCAN-D4": 7.3}, {"member": "n = 2", "note": "[Sn(H₃SiO₄)(H₂O)₃]⁺ + H₃SiO₄⁻ ⇌ [Sn(H₃SiO₄)₂(H₂O)₂] + H₂O.", "ωB97M-V": 5.4, "PBE0-D3(BJ)": 4.3, "r²SCAN-D4": 4.0}], "agreement": {"margin": 0.5, "all methods": {"on_each_member's_sign": {"agree": 2, "disagree": 0}, "on_each_pair's_order": {"agree": 1, "disagree": 0}}, "PBE0-D3(BJ) against ωB97M-V": {"on_each_member's_sign": {"agree": 2, "disagree": 0}, "on_each_pair's_order": {"agree": 1, "disagree": 0}, "mean_difference": -0.5, "mean_absolute_difference_as_percent_of_the_mean_size": 8.6, "mean_absolute_difference_in_changes_between_members_as_percent_of_their_mean_size": 38.7}, "r²SCAN-D4 against ωB97M-V": {"on_each_member's_sign": {"agree": 2, "disagree": 0}, "on_each_pair's_order": {"agree": 1, "disagree": 0}, "mean_difference": -1.3, "mean_absolute_difference_as_percent_of_the_mean_size": 18.7, "mean_absolute_difference_in_changes_between_members_as_percent_of_their_mean_size": 6.5}}}, {"quantity": "log₁₀ K of binding, with no outer waters", "methods_and_checks": ["Single points in def2-TZVPD and SMD water, with any CCSD(T) in a local approximation (DLPNO) and near its basis limit, on B3LYP-D4's structures and vibrations of the lowest forms that a learned potential proposed, at 25 °C. Each species' form was chosen by ωB97M-V, allowing for outer waters, and so needn't be its lowest without them, or in another method. Against 553 binding constants that were measured, or follow from measured constants, ωB97M-V's values with no outer waters were 9.3 powers of ten off on average (185% of their mean size), with a mean error of +9.3. The other methods' average misses were: PBE0-D3(BJ) 10.0, r²SCAN-D4 10.1, LC-ωPBE-D3(BJ) 10.4, CCSD(T) 9.1 (on 188). Between like-charged cases that differ only in the ion or the ligand, the 2741 changes were off by 121% of their measured mean size, and 93% of the 1754 of a power of ten or more had the right sign. Within one oxidation state, the 2708 changes were off by 120% of their measured mean size, and 93% of the 1736 of a power of ten or more had the right sign. The check of ωB97M-V, whose marks were 2 powers of ten, 50% and 85%, was missed."], "members": [{"member": "n = 1", "note": "[Sn(H₂O)₅]²⁺ + H₃SiO₄⁻ ⇌ [Sn(H₃SiO₄)(H₂O)₄]⁺ + H₂O.", "ωB97M-V": 15.6, "PBE0-D3(BJ)": 16.2, "r²SCAN-D4": 16.0, "LC-ωPBE-D3(BJ)": 16.6, "CCSD(T)": 16.9}, {"member": "n = 2", "note": "[Sn(H₃SiO₄)(H₂O)₄]⁺ + H₃SiO₄⁻ ⇌ [Sn(H₃SiO₄)₂(H₂O)₂] + 2 H₂O.", "ωB97M-V": 15.6, "PBE0-D3(BJ)": 16.0, "r²SCAN-D4": 16.0, "LC-ωPBE-D3(BJ)": 16.8, "CCSD(T)": 16.7}], "agreement": {"margin": 0.5, "all methods": {"on_each_member's_sign": {"agree": 2, "disagree": 0}, "on_each_pair's_order": {"agree": 0, "disagree": 0, "too_close_to_tell": 1}}, "PBE0-D3(BJ) against ωB97M-V": {"on_each_member's_sign": {"agree": 2, "disagree": 0}, "on_each_pair's_order": {"agree": 0, "disagree": 0, "too_close_to_tell": 1}, "mean_difference": 0.5, "mean_absolute_difference_as_percent_of_the_mean_size": 3.2, "mean_absolute_difference_in_changes_between_members_as_percent_of_their_mean_size": null}, "r²SCAN-D4 against ωB97M-V": {"on_each_member's_sign": {"agree": 2, "disagree": 0}, "on_each_pair's_order": {"agree": 0, "disagree": 0, "too_close_to_tell": 1}, "mean_difference": 0.4, "mean_absolute_difference_as_percent_of_the_mean_size": 2.6, "mean_absolute_difference_in_changes_between_members_as_percent_of_their_mean_size": null}, "LC-ωPBE-D3(BJ) against ωB97M-V": {"on_each_member's_sign": {"agree": 2, "disagree": 0}, "on_each_pair's_order": {"agree": 0, "disagree": 0, "too_close_to_tell": 1}, "mean_difference": 1.1, "mean_absolute_difference_as_percent_of_the_mean_size": 7.1, "mean_absolute_difference_in_changes_between_members_as_percent_of_their_mean_size": null}, "CCSD(T) against ωB97M-V": {"on_each_member's_sign": {"agree": 2, "disagree": 0}, "on_each_pair's_order": {"agree": 0, "disagree": 0, "too_close_to_tell": 1}, "mean_difference": 1.2, "mean_absolute_difference_as_percent_of_the_mean_size": 7.7, "mean_absolute_difference_in_changes_between_members_as_percent_of_their_mean_size": null}}}, {"quantity": "the product's shortest bond from the centre to that ligand, in Å", "methods_and_checks": ["B3LYP-D4 in C-PCM water, with no outer waters. Each species' form was chosen by ωB97M-V, allowing for outer waters, and so needn't be its lowest without them, or in another method."], "members": [{"member": "n = 1", "note": "In [Sn(H₃SiO₄)(H₂O)₄]⁺.", "B3LYP-D4": 2.11}, {"member": "n = 2", "note": "In [Sn(H₃SiO₄)₂(H₂O)₂].", "B3LYP-D4": 2.101}]}]}